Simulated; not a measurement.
{"formula": "Al3O3N", "space_group": "Pnma", "property": "electric field gradients and quadrupole couplings", "method": {"name": "r²SCAN", "program": "dft", "known_error": "In our tests on 74 crystals, 83 quadrupole couplings of various elements lay typically 10% from the measured ones, and within 25% four times in five, though small ones can be far off."}, "notes": ["The gradients are for atoms at rest. Vzz is the tensor's principal value of largest size. A coupling is the size of eQVzz/h, for the isotope's tabulated quadrupole moment Q (Stone, IAEA, INDC(NDS)-0833, 2021). A site's number counts its element's sites in the structure's order.", "The remaining notes are on the crystal's structure and ground state.", "The gap in r²SCAN is typically 20 to 30% too narrow, by our tests."], "structure": {"cell": {"a": 5.66, "b": 5.613, "c": 7.995}, "sites": [["Al", "4a", 0, 0, 0], ["Al", "4c", 0.007, 0.25, 0.3822], ["Al", "4c", 0.2499, 0.25, 0.7429], ["O", "4c", 0.2405, 0.25, 0.9876], ["O", "8d", 0.0017, 0.0134, 0.7539], ["N", "4c", 0.2729, 0.25, 0.5083]], "relaxed_in": "r²SCAN", "starting_structure": "a calculated one from the Alexandria database"}, "values": {"sites": {"Al1": {"Vzz_1e21_V_per_m2": -5.21, "asymmetry": 0.08, "Vzz_axis": "towards a neighbouring N", "isotope": "27Al", "quadrupole_coupling_size_MHz": 18.5, "highest_NQR_line_MHz": 5.53}, "Al2": {"Vzz_1e21_V_per_m2": -3.08, "asymmetry": 0.06, "Vzz_axis": "towards a neighbouring N", "isotope": "27Al", "quadrupole_coupling_size_MHz": 10.9, "highest_NQR_line_MHz": 3.27}, "Al3": {"Vzz_1e21_V_per_m2": -2.68, "asymmetry": 0.03, "Vzz_axis": "along c (along its bonds to N and O)", "isotope": "27Al", "quadrupole_coupling_size_MHz": 9.48, "highest_NQR_line_MHz": 2.84}, "O1": {"Vzz_1e21_V_per_m2": 3.72, "asymmetry": 0.43, "isotope": "17O", "quadrupole_coupling_size_MHz": 2.31, "highest_NQR_line_MHz": 0.669}, "O2": {"Vzz_1e21_V_per_m2": 3.42, "asymmetry": 0.34, "isotope": "17O", "quadrupole_coupling_size_MHz": 2.11, "highest_NQR_line_MHz": 0.62}, "N": {"Vzz_1e21_V_per_m2": 1.4, "asymmetry": 0.01, "isotope": "14N", "quadrupole_coupling_size_MHz": 0.693, "highest_NQR_line_MHz": 0.522}}}, "ground_state": {"method": "r²SCAN", "program": "dft", "energy_above_hull_meV_per_atom": 54, "magnetic_order": "none"}, "notes_on_the_results": {"notes": ["By Löwdin's projections, Al1's p orbital along the axis of Vzz holds 0.51 electrons, and the two across it 0.40 each on average; Al2's p orbital along the axis of Vzz holds 0.43 electrons, and the two across it 0.37 each on average; Al3's p orbital along the axis of Vzz holds 0.46 electrons, and the two across it 0.41 each on average. These counts move charge from anions to cations, so they compare only between sites with like neighbours, and to about 0.03 electron. In our tests an imbalance of under 0.2 electron followed the gradient poorly."]}, "run_times": {"this_property": ["r²SCAN single point with electric field gradients (28 atoms, 150 k-points): 5 s on 16 vCPUs (AMD EPYC).", "r²SCAN single point (28 atoms, 150 k-points): 7 s on 16 vCPUs (AMD EPYC).", "Together these used 3.2 vCPU-minutes."]}}